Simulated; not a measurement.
{"formula": "Ba3GaSe4Cl", "space_group": "Pnma", "property": "orbital make-up of the electronic states", "method": {"name": "r²SCAN+rVV10, with Löwdin's projections of the states", "program": "our DFT code", "known_error": "In our tests on 61 crystals, our DFT code and VASP agreed within 0.05 eV on a centre and 1 point on a share nine times in ten, but another choice of orbitals often changes a share by 10 to 60% of itself, and typically moves a centre by 0.1 eV, or by 0.3 for an early metal's d and 0.7 for a metal's p."}, "notes": ["Our DFT code projects the states on free atoms' orbitals, made orthogonal by Löwdin's method, and our own script averages over energy, so counts and shares are approximate.", "A shell's centre is the mean energy of the middle 80% of its filled states, over all its element's atoms, and its marks are the means around their 10% and 90% points. Its count includes its share of the bonds, so a formally empty shell has one too.", "Energies are from the valence-band top, and states are counted down to −17 eV. A shell may have gaps between its marks, so its centre is a mean and needn't be a level. Weight in a distant band can pull a mark far out, and the centre too.", "The shares of the highest filled and the lowest empty state are means over any states that are degenerate with them. Those within 0.3 eV can differ, since a flatter band nearby can outweigh that state.", "The rest of the states lies in shells that aren't named, such as most elements' outer s, or in no orbital, as between the atoms. Most metals' empty p shells aren't projected on, so their neighbours' counts and shares take in part of that weight.", "The empty d shell of Ba is projected on for the shares, and not for the counts.", "The d shell of Ba is wide enough to take in part of the neighbours' states, so its weight in the filled states can be too high.", "These states are calculated without spin–orbit coupling, which would split Ba 5p and Se 4p.", "The remaining notes are on the crystal's structure and ground state.", "The gap in r²SCAN+rVV10 is typically 20 to 30% too narrow, by our tests."], "values": {"filled_shells": {"Ba 5p": {"electrons_per_atom": 6.0, "centre_eV": -12.38, "lower_mark_eV": -12.9, "upper_mark_eV": -11.4}, "Ga 4s": {"electrons_per_atom": 1.0, "centre_eV": -7.22, "lower_mark_eV": -13.1, "upper_mark_eV": -5.2}, "Ga 4p": {"electrons_per_atom": 1.9, "centre_eV": null, "lower_mark_eV": null, "upper_mark_eV": -2.0}, "Se 4p": {"electrons_per_atom": 5.1, "centre_eV": -1.37, "lower_mark_eV": -3.6, "upper_mark_eV": -0.3}, "Cl 3p": {"electrons_per_atom": 5.8, "centre_eV": -3.12, "lower_mark_eV": -3.4, "upper_mark_eV": -2.3}}, "shares_within_0.3_eV_of_the_valence_band_top_percent": {"Se 4p": 90, "Ba 5d": 6, "Cl 3p": 1, "the rest": 3}, "shares_within_0.3_eV_of_the_conduction_band_bottom_percent": {"Ba 5d": 52, "Ga 4s": 17, "Se 4p": 14, "Ga 4p": 2, "Cl 3p": 1, "the rest": 15}, "shares_of_the_highest_filled_state_percent": {"Se 4p": 91, "Ba 5d": 4, "Cl 3p": 2, "the rest": 3}, "shares_of_the_lowest_empty_state_percent": {"Ba 5d": 59, "Ga 4s": 9, "Se 4p": 5, "the rest": 28}}, "structure": {"cell": {"a": 12.721, "b": 9.872, "c": 8.709}, "sites": [["Ba", "4c", 0.0081, 0.25, 0.0824], ["Ba", "8d", 0.1699, 0.0191, 0.5771], ["Ga", "4c", 0.3902, 0.25, 0.8126], ["Se", "4c", 0.2055, 0.25, 0.8622], ["Se", "4c", 0.4935, 0.25, 0.0409], ["Se", "8d", 0.0763, 0.5428, 0.1876], ["Cl", "4c", 0.2697, 0.25, 0.3387]], "relaxed_in": "r²SCAN+rVV10", "starting_structure": "a measured one from the Crystallography Open Database"}, "ground_state": {"method": "r²SCAN+rVV10", "program": "our DFT code", "energy_above_hull_meV_per_atom": 0, "magnetic_order": "none"}, "notes_on_the_results": {"notes": ["Part of Ga 4p lies far down, among the s bands, which pull its lower mark down to −12.5 eV, and can pull its centre too, which comes out at −5.62 eV, so neither is given as a value.", "The highest energy at which Ba 5p holds most of the states is −11.48 eV, with no empty range between that and the next filled states."]}, "run_times": {"this_property": ["Our DFT code, r²SCAN+rVV10 single point with density of states, 2 runs (36 atoms, 3×3×3 k-mesh, 210-point k-mesh for the density of states): 2.7 to 2.8 min each on 16 vCPUs (AMD EPYC).", "Of these, the runs added for the analysis of the shells (methods run: r²SCAN+rVV10) used 44 vCPU-minutes.", "Of these, the runs added for the analysis of the band edges (methods run: r²SCAN+rVV10) used 44 vCPU-minutes.", "A calculation may also rest on runs that weren't added for it."]}}